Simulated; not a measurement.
{"formula": "FeCr2S4", "space_group": "Fd-3m", "property": "relaxed structure and ground state", "method": {"name": "rev-vdW-DF2", "program": "VASP 6.6.1", "in_general": "The crystal is relaxed with density functional theory in VASP, a plane-wave PAW code, using rev-vdW-DF2, a nonlocal van der Waals functional, with spin. DFT starts from a learned potential's guess (PET-MAD or PET-OMat) where that lies near the starting structure, and from the starting structure too where the guess goes far. A few collinear magnetic orders are tried wherever a moment survives, and the relaxation keeps the starting symmetry unless such an order lowers it. All this is at 0 K, for perfectly ordered crystals, without zero-point energy, spin–orbit coupling or a Hubbard U. VASP gives the energies, forces and stresses, and our own optimiser moves the atoms and the cell, with the stress corrected for the finite cutoff.", "caveats": ["This functional's exchange is a GGA's, which makes a magnetic insulator's gap far too narrow, or closes it. In our test rev-vdW-DF2 gave NiCl₂ 1.0 eV, where HSE06 gave 4.2.", "The ground state's runs didn't search the filling of the open d or f shell, so a state of lower energy, perhaps with a gap, may have been missed."]}, "notes": ["This functional's exchange is a GGA's, which makes a magnetic insulator's gap far too narrow, or closes it. In our test rev-vdW-DF2 gave NiCl₂ 1.0 eV, where HSE06 gave 4.2."], "structure": {"origin_choice": 2, "cell": {"a": 9.827}, "sites": [["Fe", "8a", 0.125, 0.125, 0.125], ["Cr", "16d", 0.5, 0.5, 0.5], ["S", "32e", 0.2574, 0.2574, 0.2574]], "relaxed_in": "rev-vdW-DF2", "starting_structure": "a measured one from the Crystallography Open Database", "before_relaxation": {"space_group": "Fd-3m", "origin_choice": 2, "cell": {"a": 9.998}, "sites": [["Fe", "8a", 0.125, 0.125, 0.125], ["Cr", "16d", 0.5, 0.5, 0.5], ["S", "32e", 0.258, 0.258, 0.258]]}}, "values": {"volume_Å3_per_atom": 16.95, "density_g_per_cm3": 4.03, "formation_energy_eV_per_atom": -0.675, "band_gap_eV": 0.0, "magnetic_order": "ferrimagnetic", "net_spin_moment_μB_per_formula_unit": 2.01, "largest_atomic_spin_moment_μB": 2.84}, "measured": ["Measured at an unlisted temperature: a = 9.998 Å (Riedel et al., Journal of Solid State Chemistry, 1981; COD 9012149). The relaxed volume is 5.0% smaller. In the measured cell, the relaxed fractional coordinates put every atom within 0.01 Å of its measured place."], "notes_on_the_results": {"notes": ["Relaxed FeCr₂S₄: space group Fd-3m, 14 atoms in the primitive cell, 16.95 Å³ per atom, 4.03 g/cm³", "Neighbours: Fe has 4 S at 2.25 Å [FeS₄ tetrahedron]. Cr has 6 S at 2.39 Å [CrS₆ octahedron, angles 86 to 94°]. S has 1 Fe at 2.25 Å and 3 Cr at 2.39 Å. The shortest Cr–Cr distance is 3.47 Å.", "Formation energy: −0.675 eV per atom, from ferromagnetic bcc Fe (space group Im-3m), antiferromagnetic bcc Cr (space group Im-3m) and orthorhombic S₈ (space group Fddd).", "Magnetism: ferrimagnetic, with a net moment of 2.01 μB per formula unit (μ₀M = 0.198 T). Spins are parallel out to 3.47 Å, and opposed in all of the Cr–Fe pairs at 4.07 Å and in none of the Fe–Fe pairs at 4.26 Å. The moments within atomic spheres, whose radii are about 0.4 of each atom's shortest bond and so grow with it, are Fe −2.84, Cr 2.51, S −0.10 μB.", "This is the lowest state found from 18 collinear starts. On the structure relaxed from parallel spins, rougher runs with fewer k-points give the states these energies in meV per Fe or Cr atom, by the share of pairs that are opposed: this order (none of Cr–Cr at 3.51 Å and all of Cr–Fe at 4.12 Å), −155; half of Cr–Cr at 3.51 Å and 3/4 of Cr–Fe at 4.12 Å, −117; none of Cr–Cr at 3.51 Å and half of Cr–Fe at 4.12 Å, −103; parallel, 0. With each relaxed and with the full k-points, this state lies 164 meV per Fe or Cr atom below parallel spins. The list leaves out further states, from −96 up.", "Band gap (rev-vdW-DF2): none, so it is a metal. The density of states at the Fermi level, averaged over about 0.1 eV, is 0.51 per eV per atom. Its spin polarisation is 96%, in favour of the majority spin."]}, "run_times": {"this_calculation": ["VASP, rev-vdW-DF2 single point, 22 runs (14 atoms): from 64 s (3×3×3 k-mesh, spin-polarised, light settings) to 8.9 min (4×4×4 k-mesh, spin-polarised, light settings) on 16 vCPUs, summing to 68 min.", "VASP, rev-vdW-DF2 single point (28 atoms, 64 k-points, spin-polarised, light settings): 8.5 min on 32 vCPUs (Intel Xeon).", "The learned potential PET-OMat, finite-difference Hessian to precondition DFT's relaxation, 2 runs (14 atoms): 9 to 12 s each on 4 vCPUs (AMD EPYC).", "VASP, rev-vdW-DF2 relaxation, 2 runs (14 atoms, 5×5×5 k-mesh, spin-polarised): 7.3 min (4 steps) and 7.6 min (3 steps) on 16 vCPUs (AMD EPYC).", "VASP, rev-vdW-DF2 single point with band energies (14 atoms, 6×6×6 k-mesh, bands at 29 k-points, spin-polarised): 6.3 min on 16 vCPUs (AMD EPYC).", "Together these used 28 vCPU-hours."]}}